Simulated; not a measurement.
{"formula": "NbRhZn", "space_group": "P-62m", "property": "electric field gradients and quadrupole couplings", "method": {"name": "r²SCAN", "program": "dft", "known_error": "In our tests on 74 crystals, 83 quadrupole couplings of various elements lay typically 10% from the measured ones, and within 25% four times in five, though small ones can be far off."}, "notes": ["The gradients are for atoms at rest. Vzz is the tensor's principal value of largest size. A coupling is the size of eQVzz/h, for the isotope's tabulated quadrupole moment Q (Stone, IAEA, INDC(NDS)-0833, 2021). A site's number counts its element's sites in the structure's order."], "caution": "Some of these results are doubtful; see the notes after them.", "values": {"sites": {"Nb": {"Vzz_1e21_V_per_m2": -3.85, "asymmetry": 0.46, "Vzz_axis": "at right angles to c", "isotope": "93Nb", "quadrupole_coupling_size_MHz": 29.8, "highest_NQR_line_MHz": 4.87}, "Rh1": {"Vzz_1e21_V_per_m2": 1.92, "asymmetry": 0.0}, "Rh2": {"Vzz_1e21_V_per_m2": 1.62, "asymmetry": 0.0}, "Zn": {"Vzz_1e21_V_per_m2": 3.27, "asymmetry": 0.31, "isotope": "67Zn", "quadrupole_coupling_size_MHz": 9.64, "highest_NQR_line_MHz": 2.84}}}, "structure": {"cell": {"a": 7.403, "c": 2.846}, "sites": [["Nb", "3f", 0.3659, 0, 0], ["Rh", "1a", 0, 0, 0], ["Rh", "2d", "1/3", "2/3", 0.5], ["Zn", "3g", 0.7033, 0, 0.5]], "relaxed_in": "r²SCAN", "starting_structure": "a calculated one from the Alexandria database"}, "ground_state": {"method": "r²SCAN", "program": "dft", "energy_above_hull_meV_per_atom": 45, "magnetic_order": "none"}, "notes_on_the_results": {"notes": ["By Löwdin's projections, Nb's d orbitals hold 4.52 electrons, and dxy + dx²−y² − (dxz + dyz)/2 − dz² is +0.05, with z along the axis of Vzz. These counts move charge from anions to cations, so they compare only between sites with like neighbours, and to about 0.03 electron. A positive imbalance makes Vzz more positive, but uneven p orbitals, which aren't counted, often outweigh it.", "At Rh1, Rh2 and Zn, a coarser mesh of k-points may change the gradient by up to a quarter, or by 0.04 × 10²¹ V/m² where it is small."]}, "run_times": {"this_property": ["r²SCAN single point with electric field gradients (9 atoms, 3,509 k-points): 21 s on 16 vCPUs (AMD EPYC).", "r²SCAN single point with electric field gradients (9 atoms, 1,782 k-points): 47 s on 4 vCPUs (AMD EPYC).", "r²SCAN single point (9 atoms, 833 k-points): 33 s on 4 vCPUs (AMD EPYC).", "Together these used 11 vCPU-minutes."]}}